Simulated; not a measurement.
{"formula": "VAu2", "space_group": "Immm", "property": "relaxed structure and ground state", "method": {"name": "PBE", "program": "dft", "in_general": "The crystal is relaxed with density functional theory in a plane-wave PAW code, using PBE, a GGA functional, with spin. DFT starts from a learned potential's guess (PET-MAD or PET-OMat) where that lies near the starting structure, and from the starting structure too where the guess goes far. A few collinear magnetic orders are tried wherever a moment survives, and the relaxation keeps the starting symmetry unless such an order lowers it. All this is at 0 K, for perfectly ordered crystals, without zero-point energy, spin–orbit coupling, a Hubbard U or long-range dispersion forces.", "caveats": ["It is sometimes given in Amm2, a subgroup of this structure's Cmcm."]}, "values": {"volume_Å3_per_atom": 16.75, "density_g_per_cm3": 14.7, "formation_energy_eV_per_atom": -0.042, "band_gap_eV": 0.0, "magnetic_order": "antiferromagnetic", "net_spin_moment_μB_per_formula_unit": 0.0, "largest_atomic_spin_moment_μB": 1.93}, "structure": {"cell": {"a": 3.127, "b": 3.762, "c": 8.546}, "sites": [["V", "2a", 0, 0, 0], ["Au", "4i", 0, 0, 0.3364]], "relaxed_in": "PBE", "starting_structure": "a measured one from the Crystallography Open Database", "before_relaxation": {"space_group": "Cmcm", "cell": {"a": 8.482, "b": 4.81, "c": 4.684}, "sites": [["V", "4c", 0, 0.22, 0.25], ["Au", "8g", 0.17, 0.72, 0.25]]}}, "measured": ["The calculation began from the structure of COD 1510476 (Zeitschrift für Metallkunde 53, 433, 1962)."], "notes_on_the_results": {"notes": ["Relaxed VAu₂: space group Immm, 3 atoms in the primitive cell, 16.75 Å³ per atom, 14.70 g/cm³", "The crystal began in space group Cmcm with 6 atoms in the primitive cell, and ended within 0.03 Å of this higher symmetry.", "Neighbours: V has 10 Au (8 at 2.82 and 2 at 2.87 Å) and 2 V at 3.13 Å [cuboctahedron]. Au has 7 Au (1 at 2.80, 4 at 2.86 and 2 at 3.13 Å) and 5 V (4 at 2.82 and 1 at 2.87 Å) [cuboctahedron].", "DFT ends in this structure both from the starting structure and from a learned potential's guess.", "Formation energy: −0.042 eV per atom, from bcc V (space group Im-3m) and fcc Au (space group Fm-3m).", "Magnetism: antiferromagnetic, with no net moment. Spins are opposed in all of the V–V pairs at 3.13 Å and in none at 3.76 Å. The spins form alternating (1 0 −1) layers, 2.9 Å apart. The moments within atomic spheres, whose radii are about 0.4 of each atom's shortest bond and so grow with it, are V ±1.93 μB.", "This is the lowest state found from 11 collinear starts. On the structure relaxed from parallel spins, rougher runs with fewer k-points give the states these energies in meV per V, by the share of V–V pairs that are opposed: this order (half at 3.25 Å, half at 3.57 Å, all at 4.83 Å and half at 4.96 Å), −89; half at 3.25 Å, half at 3.57 Å, half at 4.83 Å and 5/8 at 4.96 Å, −86; none at 3.25 Å, none at 3.57 Å, none at 4.83 Å and all at 4.96 Å, −75; half at 3.25 Å, half at 3.57 Å, none at 4.83 Å and 3/4 at 4.96 Å, −70; all at 3.25 Å, none at 3.57 Å, all at 4.83 Å and half at 4.96 Å, −61; parallel, 0. With each relaxed and with the full k-points, this state lies 111 meV per V below parallel spins. The list leaves out further states, from −69 up.", "Band gap (PBE): none, so it is a metal. The density of states at the Fermi level, averaged over about 0.1 eV, is 0.82 per eV per atom."]}, "run_times": {"this_calculation": ["PBE single point, 14 runs: from 9 s (6 atoms, 96 k-points, spin-polarised) to 69 s (6 atoms, 800 k-points, spin-polarised) on 4 vCPUs (Intel Xeon), summing to 6.0 min.", "PBE single point, 4 runs (spin-polarised): from 11 s (12 atoms, 150 k-points, light settings) to 87 s (24 atoms, 96 k-points, light settings) on 16 vCPUs (Intel Xeon), summing to 2.6 min.", "PBE relaxation, 6 runs (spin-polarised): from 8 s (6 atoms, 448 k-points, 6 steps) to 1.7 min (12 atoms, 245 k-points, 8 steps) on 16 vCPUs, summing to 3.0 min.", "PBE relaxation (6 atoms, 144 k-points, spin-polarised, 5 steps): 33 s on 4 vCPUs (Intel Xeon).", "PBE single point with band energies (6 atoms, 880 k-points, bands at 1,102 k-points, spin-polarised): 27 s on 16 vCPUs (Intel Xeon).", "Together these used 2.0 vCPU-hours."]}}